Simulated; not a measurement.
{"material": "amorphous SiO₂/largely crystalline HfO₂ with an oxide layer of 50% Ce and 50% W", "family": "dipole layers between amorphous silica and largely crystalline hafnia", "design": {"dopant": "Ce", "codopant": "W", "share": 50}, "added_cations_1e14_per_cm2": {"Ce": 3.63, "W": 3.63}, "method": "Learned potentials made this structure. NEP89 quenched the two films, and PET-MAD relaxed them, and then, with every mass set to 25 u, melted the middle of the stack at 5000 K, held it at 3200 K for 4.5 ps, cooled it to 1400 K in 9 ps and then to 100 K, and relaxed it. r²SCAN at 500 eV (PAW, Γ point, dipole correction) then relaxed it for up to 12 steps, towards 0.12 eV/Å. Atoms tagged 0 stayed where the potentials put them, and those tagged 2 moved as one body. The undoped stacks' and crystalline oxides' values were calculated beforehand in the DFT code, with the same PAW files. A threshold shift is the vacuum step of a blank, which is the same stack with a layer of HfO₂, less this stack's.", "check_against_measurements": "This method missed its check: for six elements, differences between mean shifts were 0.32 V off, where 0.25 was allowed and predicting no change gives 0.44. That supports a large change's direction, and not its size. The other quantities are unchecked. No measured shift was compared for Ce. No measured shift was compared for W.", "limits": "There is no silicon channel, gate metal or fixed charge, and the layer was put at the interface by hand. The potentials have no explicit long-range electrostatics. PET-MAD's energies favour large dipoles more than r²SCAN's do, so it probably exaggerates differences between layers. The slab's free faces can set its gap. The melt's height is fixed by an assumed volume for each oxide, which the added thickness mostly repeats.", "note": "This is one small glass. Its step scatters from glass to glass by 0.6 to 1.2 V, depending on the layer, so only the mean of many is a prediction. A state's shares are as the DFT code divides it among the atoms, and another division would give other shares.", "zero_of_the_shifts": "The blank only adds HfO₂ to HfO₂, which should shift nothing, yet its vacuum step lies 0.26 ± 0.05 V from that of the stack with no layer, for an unknown cause. So the zero of these shifts is unsure by about that much, and those from the blank were mostly more negative than the measured ones.", "threshold_shift_of_all_cells_V": {"mean": -0.465, "standard_error": 0.059, "cells": 124, "mean_from_the_stack_with_no_layer": -0.196}, "r2SCAN": {"vacuum_step_hafnia_less_silica_eV": -1.82, "slab_gap_eV": 1.409, "highest_filled_state_shares": {"O": 0.96, "Si": 0.04, "Hf": 0.0, "W": 0.0, "Ce": 0.0}, "lowest_empty_state_shares": {"O": 0.04, "Si": 0.0, "Hf": 0.0, "W": 0.0, "Ce": 0.96}, "threshold_shift_V": 0.432, "largest_force_left_eV_per_angstrom": 0.071, "dopants": {"Ce": {"effective_coordination_number": 3.87, "oxygen_bond_angstrom": 2.164, "share_of_its_oxygens_on_Si": 0.38, "share_of_its_oxygens_on_Hf": 0.19}, "W": {"effective_coordination_number": 4.39, "oxygen_bond_angstrom": 1.813, "share_of_its_oxygens_on_Si": 0.12, "share_of_its_oxygens_on_Hf": 0.35}}, "Si_O_Si_bridges": 45, "oxygens_on_one_Si": 7, "O_O_bonds": 0}, "structure_from_the_learned_potentials": {"cell_angstrom": [10.5, 10.5, 30.0], "elements": "O O O Si O O Si Si O O O O O O Si O O Si Si O O O Si O O Si Si Si Si O O O Si Si O O O O O O O O O Si O Si O O O O O O Si Si Si O Si O Si O Si O O Si O Si Si O O O O O O O Hf O O O Hf O O O Hf O O O O Hf Hf Hf O Hf Hf Hf O Hf Hf O Hf O Hf Hf O O O Hf Hf O O O O O Hf O O O Hf O O O Hf Hf O Hf O Hf Hf O O O O O O O O O Hf O O O O O O O W O O O O O O O Ce Ce O O O O O O O Ce O O O W W O O W O Ce", "tags": "0010101110110011100001100000111101010111100011001100110001111111000011002121222112111212221121211121112122122111121222122221211111122211222212121111111111111111111111111111", "positions_angstrom": [[1.993, 1.491, 8.813], [4.124, 2.274, 7.416], [3.759, 2.563, 12.741], [9.264, 4.665, 5.892], [9.923, 10.006, 11.076], [5.684, 2.677, 5.385], [6.178, 9.486, 8.604], [4.089, 4.773, 10.514], [8.042, 1.009, 10.117], [8.797, 4.752, 7.447], [9.24, 7.621, 11.66], [0.851, 5.737, 9.636], [2.145, 7.383, 7.877], [10.11, 0.345, 8.569], [6.172, 6.383, 9.318], [1.382, 1.325, 13.405], [3.618, 3.531, 9.6], [0.971, 0.713, 7.806], [4.201, 2.12, 5.811], [4.209, 0.537, 5.449], [8.827, 8.846, 5.902], [5.256, 4.361, 11.55], [9.642, 0.755, 10.103], [0.707, 1.694, 6.523], [6.186, 9.282, 5.881], [2.077, 8.446, 6.644], [9.853, 7.606, 6.212], [4.667, 9.713, 6.269], [6.802, 0.624, 11.05], [7.258, 6.967, 13.169], [8.647, 4.966, 11.956], [6.646, 4.982, 8.629], [0.854, 7.152, 8.841], [9.36, 3.456, 11.347], [7.365, 2.613, 7.516], [4.605, 6.081, 9.722], [4.688, 10.034, 7.858], [6.073, 9.956, 10.164], [0.976, 9.151, 12.713], [0.849, 8.286, 9.985], [5.822, 1.877, 11.312], [10.065, 7.369, 7.838], [2.804, 2.816, 5.238], [7.881, 3.848, 8.433], [6.018, 3.169, 13.82], [8.306, 1.198, 13.466], [1.689, 9.894, 7.248], [1.978, 3.761, 7.515], [0.427, 4.184, 11.754], [7.07, 6.659, 10.62], [3.549, 8.567, 5.968], [7.71, 10.076, 7.905], [5.298, 2.968, 12.395], [1.206, 5.515, 11.205], [2.926, 2.761, 8.383], [8.186, 3.61, 5.219], [1.425, 3.113, 6.129], [6.185, 7.833, 8.519], [0.08, 8.512, 11.409], [4.657, 1.809, 17.329], [8.111, 6.467, 11.826], [8.717, 2.523, 12.614], [6.923, 8.742, 15.585], [0.606, 10.466, 13.642], [9.304, 6.249, 5.475], [7.235, 2.443, 5.894], [7.643, 9.903, 6.294], [7.726, 0.898, 5.603], [8.541, 3.636, 9.871], [2.768, 5.084, 11.421], [0.268, 4.088, 5.559], [0.856, 7.983, 5.66], [8.28, 4.804, 24.728], [1.555, 4.652, 20.722], [1.736, 3.052, 24.352], [6.214, 2.99, 19.483], [8.278, 1.305, 24.724], [0.264, 10.053, 22.967], [9.651, 8.302, 23.254], [1.636, 8.37, 20.825], [2.531, 5.523, 14.191], [0.262, 3.054, 22.965], [5.404, 8.234, 19.531], [9.401, 8.258, 21.118], [9.359, 4.839, 21.111], [2.987, 10.059, 22.769], [4.127, 8.318, 21.136], [1.737, 10.052, 24.355], [1.737, 6.551, 24.348], [6.987, 6.552, 24.356], [1.503, 2.675, 18.646], [2.785, 3.023, 20.635], [4.403, 8.304, 23.251], [2.824, 10.093, 20.612], [3.031, 8.304, 24.721], [8.016, 9.951, 20.7], [7.955, 6.532, 20.67], [6.814, 8.29, 21.004], [6.983, 3.052, 24.353], [6.779, 9.732, 18.863], [7.886, 3.006, 20.681], [0.027, 4.888, 19.391], [0.588, 1.303, 24.781], [9.322, 6.555, 19.17], [3.031, 4.802, 24.719], [9.65, 1.302, 23.253], [0.006, 1.294, 19.333], [5.84, 8.306, 24.781], [5.513, 3.051, 22.963], [7.78, 1.468, 14.991], [9.37, 1.279, 21.109], [1.565, 1.27, 20.727], [5.711, 1.046, 19.058], [2.989, 6.554, 22.765], [4.098, 6.621, 19.181], [5.515, 6.554, 22.966], [4.398, 1.302, 23.253], [0.59, 4.805, 24.778], [1.454, 9.964, 18.863], [8.238, 10.053, 22.77], [6.986, 10.053, 24.353], [9.649, 4.803, 23.254], [8.281, 8.302, 24.726], [5.426, 4.897, 19.317], [0.59, 8.3, 24.779], [2.717, 6.521, 20.621], [0.122, 8.207, 19.441], [0.133, 4.8, 17.31], [4.105, 4.763, 21.089], [9.383, 3.052, 19.24], [6.865, 4.837, 20.864], [8.237, 6.553, 22.77], [0.265, 6.552, 22.959], [5.838, 4.802, 24.778], [4.246, 9.988, 19.141], [8.281, 4.854, 15.677], [4.402, 4.802, 23.249], [5.837, 1.302, 24.779], [2.984, 3.048, 22.766], [3.029, 1.304, 24.729], [4.12, 1.375, 20.943], [8.235, 3.056, 22.769], [3.681, 3.611, 18.841], [5.517, 10.054, 22.96], [1.375, 9.674, 16.92], [0.153, 3.727, 14.688], [10.411, 8.632, 17.282], [0.069, 6.65, 15.037], [1.303, 6.552, 19.135], [7.187, 1.442, 17.57], [6.596, 6.618, 19.091], [1.083, 6.866, 12.091], [6.529, 3.265, 15.915], [2.046, 3.352, 13.495], [1.122, 9.776, 15.049], [2.296, 0.888, 16.86], [9.532, 0.167, 13.846], [2.818, 3.461, 15.938], [9.373, 10.011, 19.224], [5.784, 6.135, 15.396], [10.191, 0.809, 17.227], [8.336, 10.419, 16.827], [2.601, 8.464, 16.703], [10.27, 2.121, 10.687], [5.837, 4.409, 17.354], [2.978, 2.522, 17.387], [6.118, 7.55, 14.501], [6.89, 1.098, 20.76], [7.301, 0.251, 12.565], [10.028, 5.065, 15.662], [4.48, 8.07, 13.952], [2.155, 7.411, 14.14]]}, "structure_after_r2SCAN": {"cell_angstrom": [10.5, 10.5, 30.0], "elements": "O O O Si O O Si Si O O O O O O Si O O Si Si O O O Si O O Si Si Si Si O O O Si Si O O O O O O O O O Si O Si O O O O O O Si Si Si O Si O Si O Si O O Si O Si Si O O O O O O O Hf O O O Hf O O O Hf O O O O Hf Hf Hf O Hf Hf Hf O Hf Hf O Hf O Hf Hf O O O Hf Hf O O O O O Hf O O O Hf O O O Hf Hf O Hf O Hf Hf O O O O O O O O O Hf O O O O O O O W O O O O O O O Ce Ce O O O O O O O Ce O O O W W O O W O Ce", "tags": "0010101110110011100001100000111101010111100011001100110001111111000011002121222112111212221121211121112122122111121222122221211111122211222212121111111111111111111111111111", "positions_angstrom": [[1.993, 1.491, 8.813], [4.124, 2.274, 7.416], [3.565, 2.465, 12.449], [9.264, 4.665, 5.892], [9.551, 9.901, 10.912], [5.684, 2.677, 5.385], [6.174, 9.441, 8.56], [4.109, 4.75, 10.516], [7.904, 1.095, 10.009], [8.797, 4.752, 7.447], [9.216, 7.524, 11.75], [0.853, 5.722, 9.617], [2.145, 7.383, 7.877], [10.11, 0.345, 8.569], [6.18, 6.36, 9.275], [1.522, 1.009, 13.629], [3.643, 3.53, 9.581], [0.971, 0.713, 7.806], [4.201, 2.12, 5.811], [4.209, 0.537, 5.449], [8.827, 8.846, 5.902], [5.237, 4.289, 11.583], [9.484, 0.741, 10.024], [0.707, 1.694, 6.523], [6.186, 9.282, 5.881], [2.077, 8.446, 6.644], [9.853, 7.606, 6.212], [4.667, 9.713, 6.269], [6.717, 0.58, 10.956], [7.11, 6.785, 13.097], [8.643, 4.895, 11.968], [6.625, 4.943, 8.611], [0.854, 7.152, 8.841], [9.303, 3.386, 11.341], [7.365, 2.613, 7.516], [4.637, 6.074, 9.761], [4.688, 10.034, 7.858], [6.068, 9.843, 10.13], [0.858, 9.099, 12.518], [0.786, 8.237, 10.028], [5.684, 1.784, 11.19], [10.065, 7.369, 7.838], [2.804, 2.816, 5.238], [7.881, 3.848, 8.433], [5.755, 2.838, 13.785], [8.223, 1.108, 13.365], [1.689, 9.894, 7.248], [1.978, 3.761, 7.515], [0.405, 4.05, 11.661], [7.146, 6.626, 10.529], [3.549, 8.567, 5.968], [7.71, 10.076, 7.905], [5.144, 2.822, 12.301], [1.197, 5.387, 11.162], [2.926, 2.761, 8.383], [8.186, 3.61, 5.219], [1.425, 3.113, 6.129], [6.184, 7.789, 8.448], [-0.142, 8.575, 11.306], [4.472, 1.305, 17.153], [8.075, 6.373, 11.805], [8.551, 2.486, 12.575], [6.679, 8.663, 15.355], [0.549, 10.27, 13.616], [9.304, 6.249, 5.475], [7.235, 2.443, 5.894], [7.643, 9.903, 6.294], [7.726, 0.898, 5.603], [8.588, 3.627, 9.842], [2.769, 5.054, 11.383], [0.268, 4.088, 5.559], [0.856, 7.983, 5.66], [8.052, 4.255, 24.543], [1.328, 4.104, 20.536], [1.508, 2.502, 24.167], [6.081, 2.485, 19.195], [8.05, 0.756, 24.539], [0.036, 9.503, 22.782], [9.423, 7.752, 23.068], [1.405, 7.834, 20.65], [2.403, 5.188, 14.214], [0.034, 2.504, 22.78], [5.183, 7.693, 19.354], [9.162, 7.723, 20.928], [9.127, 4.282, 20.916], [2.759, 9.51, 22.584], [3.897, 7.773, 20.951], [1.508, 9.503, 24.169], [1.509, 6.002, 24.163], [6.759, 6.002, 24.171], [1.31, 2.128, 18.489], [2.552, 2.474, 20.467], [4.174, 7.755, 23.065], [2.604, 9.543, 20.441], [2.803, 7.755, 24.535], [7.783, 9.417, 20.513], [7.725, 5.987, 20.487], [6.584, 7.752, 20.828], [6.755, 2.502, 24.168], [6.543, 9.206, 18.699], [7.686, 2.487, 20.485], [-0.184, 4.352, 19.2], [0.36, 0.754, 24.595], [9.101, 6.011, 18.988], [2.803, 4.252, 24.533], [9.422, 0.753, 23.068], [-0.192, 0.761, 19.186], [5.611, 7.757, 24.596], [5.284, 2.502, 22.777], [7.703, 1.225, 14.911], [9.143, 0.745, 20.926], [1.344, 0.723, 20.588], [5.478, 0.514, 18.906], [2.761, 6.004, 22.579], [3.866, 6.084, 19.007], [5.287, 6.005, 22.781], [4.17, 0.752, 23.068], [0.362, 4.256, 24.593], [1.248, 9.445, 18.715], [8.01, 9.503, 22.584], [6.758, 9.503, 24.167], [9.42, 4.253, 23.068], [8.053, 7.753, 24.541], [5.193, 4.359, 19.148], [0.362, 7.75, 24.594], [2.494, 5.977, 20.441], [-0.108, 7.661, 19.271], [-0.033, 4.29, 17.125], [3.878, 4.224, 20.908], [9.184, 2.509, 19.04], [6.632, 4.293, 20.696], [8.009, 6.003, 22.585], [0.037, 6.002, 22.774], [5.61, 4.253, 24.592], [4.015, 9.451, 18.968], [8.043, 4.398, 15.616], [4.174, 4.253, 23.063], [5.608, 0.752, 24.594], [2.756, 2.499, 22.58], [2.801, 0.755, 24.543], [3.917, 0.843, 20.741], [8.006, 2.507, 22.583], [3.486, 3.042, 18.701], [5.289, 9.504, 22.775], [1.132, 9.193, 16.796], [-0.079, 3.343, 14.472], [10.204, 8.096, 17.14], [-0.192, 6.233, 14.933], [1.082, 6.02, 18.966], [6.99, 0.895, 17.423], [6.373, 6.078, 18.918], [1.017, 6.601, 12.197], [6.32, 2.79, 15.882], [1.912, 3.115, 13.41], [0.776, 9.317, 14.942], [2.123, 0.371, 16.68], [9.503, 0.138, 13.637], [2.622, 2.988, 15.803], [9.153, 9.493, 19.043], [5.674, 6.051, 15.427], [10.06, 0.276, 17.064], [8.154, 9.949, 16.65], [2.374, 8.002, 16.482], [10.18, 1.984, 10.766], [5.45, 4.027, 17.134], [2.782, 1.998, 17.217], [5.91, 7.359, 14.37], [6.667, 0.585, 20.575], [7.211, 0.19, 12.461], [9.791, 4.631, 15.515], [4.254, 7.769, 13.803], [1.95, 7.081, 14.058]]}, "run_times": ["melt and quench of 2 cells with the learned potential PET-MAD, 64 runs (172 atoms): 3,196 to 5,453 s each on 4 vCPUs (AMD EPYC).", "r²SCAN relaxation, 128 runs (172 atoms): 432 to 8,788 s each on 16 vCPUs (AMD EPYC, Intel Xeon).", "HSE06 single point, 4 runs (172 atoms): 599 to 1,943 s each on 16 vCPUs (AMD EPYC, Intel Xeon)."]}